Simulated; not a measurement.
{"material": "Ir(111) on N-ended Ta₂N(0001) (ε-Fe₂N structure)", "family": "metal films on ceramics with which they would react", "design": {"metal": "Ir(111)", "substrate": "Ta2N(0001):N"}, "interface": "Ir(111) on N-ended Ta₂N(0001) (ε-Fe₂N structure)", "metal_structure": "fcc", "model": "A clean film on a clean face, at 0 K. It is strained to a common cell with at least six of its atoms to a layer, and never to a smaller one or a multiple of that, even where the two lattices match, so it usually meets the face at many different sites. The work of adhesion is the work to part them, or twice the metal's surface energy if that is less. The contact angle follows from it by the Young–Dupré equation.", "method": "r²SCAN+rVV10 with PAW at 450 eV, in the DFT code. The learned potential PET-MAD searched for the face's reconstruction and the film's placing, and DFT relaxed the lowest that it found, with the ceramic's lower half held and the film's outer layers rigid. There is no dipole correction. Each material's crystal and surface energy, and an insulator's band edges, were calculated once beforehand, and aren't among this design's timed runs.", "check_against_measurements": {"summary": "This method failed its check. On 45 pairs that would react, changes in the work of adhesion were 1.3 J/m² from those of liquid drops, mostly read at second hand, where 0.45 was allowed and predicting none gives 0.94. Under half of the large changes had the right sign. The drops' works were divided by 0.78, for temperature. A real drop lies on the products of its reaction, while this film lies on the unreacted crystal. The angle was not scored, and the height and any barrier are unchecked.", "properties": {}}, "warnings": ["This face's ending names its highest atoms, or an ionic crystal's highest cation, which needn't make up its whole outer plane."], "work_of_adhesion_J_per_m2": 2.48, "work_to_part_J_per_m2": 2.48, "work_to_part_before_sides_relax_J_per_m2": 3.06, "work_to_part_by_PET_MAD_J_per_m2": 2.05, "given_back_as_sides_relax_J_per_m2": {"film": 0.33, "ceramic": 0.24}, "contact_angle_degrees": 98, "metal_surface_energy_J_per_m2": 2.91, "ceramic_surface_energy_mean_of_both_faces_J_per_m2": 3.24, "first_layer_above_highest_ceramic_atom_angstrom": 1.64, "first_layer_to_nearest_ceramic_atom": {"Ir–Ta": {"least_angstrom": 2.73, "mean_angstrom": 2.97, "film_atoms": 22, "film_atoms_near_the_least": 19, "near_means_within_angstrom": 0.35}, "Ir–N": {"least_angstrom": 1.97, "mean_angstrom": 2.29, "film_atoms": 22, "film_atoms_near_the_least": 15, "near_means_within_angstrom": 0.35}}, "in_the_top_angstrom_of_a_cell_of_the_bare_face": "2 N and 3 Ta", "area_angstrom2": 144.8, "film_principal_strains": [0.0692, -0.033], "angle_as_laid_between_film_shortest_in_plane_bond_and_face_shortest_repeat_degrees": 0.0, "k_mesh": [5, 1, 1], "crystals": ["Ta₂N is indexed in P-31m, with a = 5.279 Å, c = 4.921 Å, as DFT relaxed it. It started from the Materials Project's entry mp-1079438, which PET-MAD relaxed first."], "structure_relaxed_by_PET_MAD": {"cell_angstrom": [[5.279, 0.0, 0.0], [-0.0, 27.43, 0.0], [0.0, 0.0, 27.695]], "elements": ["Ta", "Ta", "Ta", "Ta", "Ta", "Ta", "Ta", "Ta", "Ta", "Ta", "Ta", "Ta", "Ta", "Ta", "Ta", "Ta", "Ta", "Ta", "N", "N", "N", "N", "N", "N", "Ta", "Ta", "Ta", "Ta", "Ta", "Ta", "Ta", "Ta", "Ta", "Ta", "Ta", "Ta", "Ta", "Ta", "Ta", "Ta", "Ta", "Ta", "N", "N", "N", "N", "N", "N", "N", "N", "N", "N", "N", "N", "Ta", "Ta", "Ta", "Ta", "Ta", "Ta", "Ta", "Ta", "Ta", "Ta", "Ta", "Ta", "Ta", "Ta", "Ta", "Ta", "Ta", "Ta", "N", "N", "N", "N", "N", "N", "Ta", "Ta", "Ta", "Ta", "Ta", "Ta", "Ta", "Ta", "Ta", "Ta", "Ta", "Ta", "Ta", "Ta", "Ta", "Ta", "Ta", "Ta", "N", "N", "N", "N", "N", "N", "N", "N", "N", "N", "N", "N", "Ir", "Ir", "Ir", "Ir", "Ir", "Ir", "Ir", "Ir", "Ir", "Ir", "Ir", "Ir", "Ir", "Ir", "Ir", "Ir", "Ir", "Ir", "Ir", "Ir", "Ir", "Ir", "Ir", "Ir", "Ir", "Ir", "Ir", "Ir", "Ir", "Ir", "Ir", "Ir", "Ir", "Ir", "Ir", "Ir", "Ir", "Ir", "Ir", "Ir", "Ir", "Ir", "Ir", "Ir", "Ir", "Ir", "Ir", "Ir", "Ir", "Ir", "Ir", "Ir", "Ir", "Ir", "Ir", "Ir", "Ir", "Ir", "Ir", "Ir", "Ir", "Ir", "Ir", "Ir", "Ir", "Ir", "Ir", "Ir", "Ir", "Ir", "Ir", "Ir", "Ir", "Ir", "Ir", "Ir", "Ir", "Ir", "Ir", "Ir", "Ir", "Ir", "Ir", "Ir", "Ir", "Ir", "Ir", "Ir"], "positions_angstrom": [[1.722, 2.978, 5.5], [4.362, 7.549, 5.5], [1.722, 12.121, 5.5], [4.362, 16.693, 5.5], [1.722, 21.264, 5.5], [4.362, 25.836, 5.5], [4.36, 1.595, 5.501], [1.721, 6.167, 5.501], [4.36, 10.738, 5.501], [1.721, 15.31, 5.501], [4.36, 19.882, 5.501], [1.721, 24.454, 5.501], [1.843, 27.429, 5.504], [4.483, 4.571, 5.504], [1.843, 9.143, 5.504], [4.483, 13.714, 5.504], [1.843, 18.286, 5.504], [4.482, 22.858, 5.504], [0.001, 0.0, 6.625], [2.64, 4.572, 6.625], [0.001, 9.144, 6.625], [2.64, 13.715, 6.625], [0.001, 18.287, 6.625], [2.64, 22.859, 6.625], [0.874, 1.514, 7.87], [3.513, 6.085, 7.87], [0.874, 10.657, 7.87], [3.513, 15.229, 7.87], [0.874, 19.8, 7.87], [3.513, 24.372, 7.87], [3.513, 3.058, 7.87], [0.874, 7.63, 7.87], [3.513, 12.202, 7.87], [0.874, 16.774, 7.87], [3.513, 21.345, 7.87], [0.874, 25.917, 7.87], [3.531, 0.0, 7.868], [0.892, 4.572, 7.868], [3.531, 9.143, 7.868], [0.892, 13.715, 7.868], [3.531, 18.287, 7.868], [0.892, 22.858, 7.868], [2.639, 1.524, 9.115], [5.279, 6.096, 9.115], [2.639, 10.667, 9.115], [5.279, 15.239, 9.115], [2.639, 19.811, 9.115], [5.279, 24.382, 9.115], [-0.0, 3.048, 9.115], [2.64, 7.62, 9.115], [-0.0, 12.191, 9.115], [2.639, 16.763, 9.115], [-0.0, 21.335, 9.115], [2.639, 25.906, 9.115], [1.755, 3.028, 10.378], [4.396, 7.614, 10.376], [1.768, 12.181, 10.39], [4.416, 16.76, 10.363], [1.754, 21.336, 10.368], [4.382, 25.893, 10.378], [4.388, 1.523, 10.368], [1.756, 6.099, 10.356], [4.398, 10.664, 10.37], [1.774, 15.234, 10.377], [4.399, 19.827, 10.381], [1.739, 24.39, 10.393], [1.748, -0.007, 10.38], [4.405, 4.564, 10.366], [1.767, 9.141, 10.377], [4.42, 13.709, 10.381], [1.774, 18.29, 10.369], [4.39, 22.861, 10.386], [-0.012, 0.007, 11.576], [2.648, 4.569, 11.55], [-0.018, 9.146, 11.573], [2.653, 13.7, 11.586], [0.026, 18.307, 11.563], [2.622, 22.873, 11.588], [0.827, 1.553, 12.83], [3.52, 6.107, 12.77], [0.89, 10.66, 12.786], [3.559, 15.201, 12.82], [0.846, 19.799, 12.899], [3.432, 24.382, 12.899], [3.485, 3.071, 12.851], [0.872, 7.638, 12.817], [3.545, 12.226, 12.894], [0.92, 16.813, 12.825], [3.465, 21.33, 12.807], [0.792, 25.911, 12.845], [3.486, -0.011, 12.779], [0.876, 4.573, 12.757], [3.517, 9.112, 12.86], [0.937, 13.704, 12.888], [3.574, 18.268, 12.805], [0.863, 22.81, 12.836], [2.611, 1.484, 13.758], [0.008, 6.08, 13.75], [2.653, 10.68, 13.762], [0.059, 15.298, 13.79], [2.665, 19.747, 13.775], [-0.044, 24.304, 13.766], [0.01, 3.114, 13.901], [2.629, 7.533, 13.906], [0.07, 12.149, 13.928], [2.705, 16.727, 13.766], [-0.116, 21.306, 13.907], [2.552, 25.957, 13.919], [4.192, 3.556, 15.634], [6.851, 3.717, 15.505], [5.558, 6.115, 15.706], [4.449, 8.632, 15.62], [8.201, 5.997, 15.572], [7.061, 8.49, 15.601], [5.766, 10.856, 15.613], [4.905, 13.336, 15.66], [8.396, 11.103, 15.648], [7.675, 13.767, 15.206], [5.929, 15.83, 15.625], [5.132, 18.359, 15.269], [8.592, 16.307, 15.61], [7.75, 18.869, 15.57], [6.371, 21.174, 15.613], [5.124, 23.747, 15.664], [9.061, 21.199, 15.68], [7.744, 23.432, 15.466], [6.656, 26.024, 15.655], [5.4, 1.034, 15.638], [9.298, 26.271, 15.471], [8.028, 1.232, 15.708], [4.097, 1.964, 17.851], [6.718, 1.993, 17.828], [5.525, 4.486, 17.843], [4.299, 6.964, 17.823], [8.156, 4.455, 17.738], [6.949, 6.938, 17.85], [5.802, 9.432, 17.803], [4.544, 11.892, 17.854], [8.428, 9.461, 17.838], [7.195, 11.976, 17.796], [6.041, 14.423, 17.837], [4.787, 16.966, 17.753], [8.678, 14.455, 17.712], [7.406, 16.917, 17.822], [6.254, 19.412, 17.764], [5.066, 21.991, 17.841], [8.914, 19.426, 17.836], [7.698, 21.874, 17.816], [6.504, 24.389, 17.818], [5.294, 26.839, 17.779], [9.113, 24.435, 17.823], [7.947, 26.962, 17.838], [3.99, 0.344, 19.981], [6.63, 0.344, 19.981], [5.43, 2.837, 19.981], [4.23, 5.331, 19.981], [8.07, 2.837, 19.981], [6.87, 5.331, 19.981], [5.67, 7.824, 19.981], [4.47, 10.318, 19.981], [8.31, 7.824, 19.981], [7.11, 10.318, 19.981], [5.91, 12.812, 19.981], [4.71, 15.305, 19.981], [8.549, 12.812, 19.981], [7.35, 15.305, 19.981], [6.15, 17.799, 19.981], [4.95, 20.293, 19.981], [8.789, 17.799, 19.981], [7.59, 20.293, 19.981], [6.39, 22.786, 19.981], [5.19, 25.28, 19.981], [9.029, 22.786, 19.981], [7.83, 25.28, 19.981], [4.15, 3.668, 22.195], [6.79, 3.668, 22.195], [5.59, 6.162, 22.195], [4.39, 8.656, 22.195], [8.229, 6.162, 22.195], [7.03, 8.656, 22.195], [5.83, 11.149, 22.195], [4.63, 13.643, 22.195], [8.469, 11.149, 22.195], [7.27, 13.643, 22.195], [6.07, 16.137, 22.195], [4.87, 18.63, 22.195], [8.709, 16.137, 22.195], [7.51, 18.63, 22.195], [6.31, 21.124, 22.195], [5.11, 23.618, 22.195], [8.949, 21.124, 22.195], [7.75, 23.618, 22.195], [6.55, 26.111, 22.195], [5.35, 1.175, 22.195], [9.189, 26.111, 22.195], [7.99, 1.175, 22.195]]}, "structure_relaxed_by_DFT": {"cell_angstrom": [[5.279, 0.0, 0.0], [-0.0, 27.43, 0.0], [0.0, 0.0, 27.695]], "elements": ["Ta", "Ta", "Ta", "Ta", "Ta", "Ta", "Ta", "Ta", "Ta", "Ta", "Ta", "Ta", "Ta", "Ta", "Ta", "Ta", "Ta", "Ta", "N", "N", "N", "N", "N", "N", "Ta", "Ta", "Ta", "Ta", "Ta", "Ta", "Ta", "Ta", "Ta", "Ta", "Ta", "Ta", "Ta", "Ta", "Ta", "Ta", "Ta", "Ta", "N", "N", "N", "N", "N", "N", "N", "N", "N", "N", "N", "N", "Ta", "Ta", "Ta", "Ta", "Ta", "Ta", "Ta", "Ta", "Ta", "Ta", "Ta", "Ta", "Ta", "Ta", "Ta", "Ta", "Ta", "Ta", "N", "N", "N", "N", "N", "N", "Ta", "Ta", "Ta", "Ta", "Ta", "Ta", "Ta", "Ta", "Ta", "Ta", "Ta", "Ta", "Ta", "Ta", "Ta", "Ta", "Ta", "Ta", "N", "N", "N", "N", "N", "N", "N", "N", "N", "N", "N", "N", "Ir", "Ir", "Ir", "Ir", "Ir", "Ir", "Ir", "Ir", "Ir", "Ir", "Ir", "Ir", "Ir", "Ir", "Ir", "Ir", "Ir", "Ir", "Ir", "Ir", "Ir", "Ir", "Ir", "Ir", "Ir", "Ir", "Ir", "Ir", "Ir", "Ir", "Ir", "Ir", "Ir", "Ir", "Ir", "Ir", "Ir", "Ir", "Ir", "Ir", "Ir", "Ir", "Ir", "Ir", "Ir", "Ir", "Ir", "Ir", "Ir", "Ir", "Ir", "Ir", "Ir", "Ir", "Ir", "Ir", "Ir", "Ir", "Ir", "Ir", "Ir", "Ir", "Ir", "Ir", "Ir", "Ir", "Ir", "Ir", "Ir", "Ir", "Ir", "Ir", "Ir", "Ir", "Ir", "Ir", "Ir", "Ir", "Ir", "Ir", "Ir", "Ir", "Ir", "Ir", "Ir", "Ir", "Ir", "Ir"], "positions_angstrom": [[1.722, 2.978, 5.5], [4.362, 7.549, 5.5], [1.722, 12.121, 5.5], [4.362, 16.693, 5.5], [1.722, 21.264, 5.5], [4.362, 25.836, 5.5], [4.36, 1.595, 5.501], [1.721, 6.167, 5.501], [4.36, 10.738, 5.501], [1.721, 15.31, 5.501], [4.36, 19.882, 5.501], [1.721, 24.454, 5.501], [1.843, 27.429, 5.504], [4.483, 4.571, 5.504], [1.843, 9.143, 5.504], [4.483, 13.714, 5.504], [1.843, 18.286, 5.504], [4.482, 22.858, 5.504], [0.001, 0.0, 6.625], [2.64, 4.572, 6.625], [0.001, 9.144, 6.625], [2.64, 13.715, 6.625], [0.001, 18.287, 6.625], [2.64, 22.859, 6.625], [0.874, 1.514, 7.87], [3.513, 6.085, 7.87], [0.874, 10.657, 7.87], [3.513, 15.229, 7.87], [0.874, 19.8, 7.87], [3.513, 24.372, 7.87], [3.513, 3.058, 7.87], [0.874, 7.63, 7.87], [3.513, 12.202, 7.87], [0.874, 16.774, 7.87], [3.513, 21.345, 7.87], [0.874, 25.917, 7.87], [3.531, 0.0, 7.868], [0.892, 4.572, 7.868], [3.531, 9.143, 7.868], [0.892, 13.715, 7.868], [3.531, 18.287, 7.868], [0.892, 22.858, 7.868], [2.639, 1.524, 9.115], [5.279, 6.096, 9.115], [2.639, 10.667, 9.115], [5.279, 15.239, 9.115], [2.639, 19.811, 9.115], [5.279, 24.382, 9.115], [0.0, 3.048, 9.115], [2.64, 7.62, 9.115], [0.0, 12.191, 9.115], [2.639, 16.763, 9.115], [0.0, 21.335, 9.115], [2.639, 25.906, 9.115], [1.757, 3.04, 10.363], [4.4, 7.624, 10.376], [1.761, 12.182, 10.389], [4.407, 16.762, 10.367], [1.754, 21.334, 10.366], [4.384, 25.903, 10.374], [4.39, 1.527, 10.37], [1.753, 6.103, 10.348], [4.39, 10.667, 10.377], [1.764, 15.238, 10.377], [4.405, 19.822, 10.381], [1.748, 24.392, 10.389], [1.758, -0.0, 10.381], [4.407, 4.565, 10.353], [1.771, 9.134, 10.37], [4.418, 13.708, 10.367], [1.776, 18.295, 10.365], [4.397, 22.868, 10.381], [-0.004, 0.012, 11.568], [2.646, 4.575, 11.521], [-0.012, 9.149, 11.567], [2.653, 13.701, 11.566], [0.018, 18.295, 11.552], [2.636, 22.864, 11.573], [0.852, 1.584, 12.806], [3.511, 6.134, 12.724], [0.901, 10.678, 12.759], [3.566, 15.217, 12.775], [0.877, 19.795, 12.851], [3.464, 24.386, 12.89], [3.503, 3.086, 12.806], [0.863, 7.64, 12.815], [3.561, 12.213, 12.845], [0.926, 16.786, 12.783], [3.512, 21.327, 12.79], [0.839, 25.92, 12.811], [3.511, 0.014, 12.8], [0.87, 4.603, 12.748], [3.508, 9.125, 12.879], [0.936, 13.709, 12.884], [3.566, 18.278, 12.827], [0.869, 22.824, 12.805], [2.622, 1.525, 13.714], [-0.027, 6.091, 13.711], [2.654, 10.706, 13.741], [0.035, 15.296, 13.744], [2.666, 19.784, 13.77], [-0.011, 24.328, 13.712], [-0.001, 3.146, 13.864], [2.608, 7.507, 13.891], [0.054, 12.148, 13.883], [2.687, 16.714, 13.728], [-0.036, 21.312, 13.851], [2.574, 25.978, 13.897], [4.212, 3.531, 15.588], [6.88, 3.691, 15.49], [5.604, 6.113, 15.654], [4.479, 8.614, 15.549], [8.262, 6.019, 15.586], [7.085, 8.488, 15.537], [5.801, 10.862, 15.608], [4.938, 13.32, 15.626], [8.424, 11.146, 15.612], [7.66, 13.789, 15.196], [5.899, 15.821, 15.579], [5.138, 18.367, 15.223], [8.576, 16.32, 15.575], [7.753, 18.865, 15.549], [6.343, 21.141, 15.59], [5.173, 23.756, 15.611], [9.054, 21.14, 15.679], [7.788, 23.376, 15.324], [6.67, 25.991, 15.625], [5.427, 1.024, 15.586], [9.32, 26.239, 15.441], [8.063, 1.225, 15.66], [4.111, 1.953, 17.802], [6.736, 1.99, 17.775], [5.544, 4.492, 17.779], [4.329, 6.958, 17.777], [8.171, 4.444, 17.708], [6.974, 6.932, 17.801], [5.8, 9.406, 17.754], [4.558, 11.888, 17.812], [8.435, 9.46, 17.769], [7.202, 11.929, 17.777], [6.062, 14.404, 17.787], [4.806, 16.964, 17.723], [8.704, 14.478, 17.693], [7.433, 16.928, 17.79], [6.261, 19.412, 17.734], [5.077, 21.998, 17.778], [8.911, 19.427, 17.808], [7.712, 21.896, 17.776], [6.511, 24.391, 17.778], [5.313, 26.857, 17.734], [9.131, 24.435, 17.764], [7.962, 26.952, 17.781], [4.008, 0.358, 19.926], [6.647, 0.358, 19.926], [5.448, 2.852, 19.926], [4.248, 5.345, 19.926], [8.087, 2.852, 19.926], [6.887, 5.345, 19.926], [5.688, 7.839, 19.926], [4.488, 10.332, 19.926], [8.327, 7.839, 19.926], [7.127, 10.332, 19.926], [5.928, 12.826, 19.926], [4.728, 15.32, 19.926], [8.567, 12.826, 19.926], [7.367, 15.32, 19.926], [6.168, 17.813, 19.926], [4.968, 20.307, 19.926], [8.807, 17.813, 19.926], [7.607, 20.307, 19.926], [6.407, 22.801, 19.926], [5.208, 25.294, 19.926], [9.047, 22.801, 19.926], [7.847, 25.294, 19.926], [4.168, 3.683, 22.14], [6.807, 3.683, 22.14], [5.608, 6.176, 22.14], [4.408, 8.67, 22.14], [8.247, 6.176, 22.14], [7.047, 8.67, 22.14], [5.848, 11.164, 22.14], [4.648, 13.657, 22.14], [8.487, 11.164, 22.14], [7.287, 13.657, 22.14], [6.088, 16.151, 22.14], [4.888, 18.645, 22.14], [8.727, 16.151, 22.14], [7.527, 18.645, 22.14], [6.327, 21.138, 22.14], [5.128, 23.632, 22.14], [8.967, 21.138, 22.14], [7.767, 23.632, 22.14], [6.567, 26.126, 22.14], [5.368, 1.189, 22.14], [9.207, 26.126, 22.14], [8.007, 1.189, 22.14]]}, "notes_on_the_results": {"warnings": ["By PET-MAD's energies of known phases, these two would react, by 0.43 eV an atom. This is their contact before any new phase has grown."]}, "run_times": ["search of a film's placings with PET-MAD (196 atoms): 116 s on 16 vCPUs (Intel Xeon).", "r²SCAN+rVV10 relaxation of a slab, 5 runs (88 to 196 atoms): 220 to 1,235 s each on 16 vCPUs (Intel Xeon)."]}